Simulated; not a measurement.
{"formula": "BaLaCuSe3", "space_group": "Cmcm", "property": "electric field gradients and quadrupole couplings", "method": {"name": "r²SCAN+rVV10", "program": "dft", "known_error": "In our tests on 74 crystals, 83 quadrupole couplings of various elements lay typically 10% from the measured ones, and within 25% four times in five, though small ones can be far off."}, "notes": ["The gradients are for atoms at rest. Vzz is the tensor's principal value of largest size. A coupling is the size of eQVzz/h, for the isotope's tabulated quadrupole moment Q (Stone, IAEA, INDC(NDS)-0833, 2021). A site's number counts its element's sites in the structure's order.", "The remaining notes are on the crystal's structure and ground state.", "r²SCAN+rVV10 puts Cu's and Ag's filled d levels too high, so such a compound's gap is typically 0.6 to 1.1 eV too narrow, and can close."], "caution": "Some of these results are doubtful; see the notes after them.", "structure": {"cell": {"a": 4.277, "b": 13.887, "c": 11.127}, "sites": [["Ba", "4c", 0, 0.2545, 0.25], ["La", "4a", 0, 0, 0], ["Cu", "4c", 0, 0.5333, 0.25], ["Se", "4c", 0, 0.9312, 0.25], ["Se", "8f", 0, 0.3606, 0.5731]], "relaxed_in": "r²SCAN+rVV10", "starting_structure": "a calculated one from the Open Quantum Materials Database"}, "values": {"sites": {"Ba": {"Vzz_1e21_V_per_m2": -3.34, "asymmetry": 1.0, "isotope": "137Ba", "quadrupole_coupling_size_MHz": 19.0, "highest_NQR_line_MHz": 11.0}, "La": {"Vzz_1e21_V_per_m2": 2.78, "asymmetry": 0.42, "isotope": "139La", "quadrupole_coupling_size_MHz": 13.8, "highest_NQR_line_MHz": 2.91}, "Cu": {"Vzz_1e21_V_per_m2": -1.53, "asymmetry": 0.27, "Vzz_axis": "along c", "isotope": "63Cu", "quadrupole_coupling_size_MHz": 8.15, "highest_NQR_line_MHz": 4.13}, "Se1": {"Vzz_1e21_V_per_m2": 11.6, "asymmetry": 1.0}, "Se2": {"Vzz_1e21_V_per_m2": 11.6, "asymmetry": 0.13}}}, "ground_state": {"method": "r²SCAN+rVV10", "program": "dft", "energy_above_hull_meV_per_atom": 0, "magnetic_order": "none"}, "notes_on_the_results": {"notes": ["By Löwdin's projections, Cu's d orbitals hold 9.80 electrons, and dxy + dx²−y² − (dxz + dyz)/2 − dz² is +0.02, with z along the axis of Vzz. These counts move charge from anions to cations, so they compare only between sites with like neighbours, and to about 0.03 electron. A positive imbalance makes Vzz more positive, but uneven p orbitals, which aren't counted, often outweigh it.", "Where the asymmetry is near 1, Vzz's sign and axis say little."]}, "run_times": {"this_property": ["r²SCAN+rVV10 single point with electric field gradients (12 atoms, 108 k-points): 37 s on 4 vCPUs (AMD EPYC).", "r²SCAN+rVV10 single point (12 atoms, 108 k-points): 46 s on 4 vCPUs (AMD EPYC).", "Together these used 5.5 vCPU-minutes."]}}